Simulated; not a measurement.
{"formula": "MnAu2", "space_group": "I4/mmm", "property": "shifts of the vibrations at Γ with pressure", "method": {"name": "harmonic modes at Γ, from force constants by displacements in r²SCAN, in cells with 2% less and more volume, with the shape and atoms relaxed, in the same magnetic order", "program": "The DFT code, with our own scripts for the modes and their slopes", "known_error": "In our only test on a metal, Sb, the slope was nearly twice the measured one, while in 14 insulators without moments, half of 62 measured slopes, all under 10 cm⁻¹ per GPa, were met within 0.4."}, "notes": ["A Grüneisen parameter is −d ln ν/d ln V, and a slope is that times the frequency over the bulk modulus, both at zero pressure and 0 K.", "In our tests, two codes' Grüneisen parameters differed by up to 0.15 for lines above 170 cm⁻¹, and mostly by up to 0.4 for those from 90 to 150, and none under 90 was compared. For a line near 90 cm⁻¹ that pressure softens fast, they were −5.9 and −4.4.", "In our tests on 20 non-magnetic metals in r²SCAN, 1.5 times the k-points along each axis changed the highest line's Grüneisen parameter by 3% or less in 18, and by 10 and 14% in the other two.", "The k-points can move a metal's low modes far: in our tests a denser mesh raised one by half in one metal, and made a large imaginary one real in another.", "The values leave out spin–orbit coupling.", "The remaining notes are on the crystal's structure and ground state.", "r²SCAN can give a metal moments that are too large, or that the real one lacks, and can choose the wrong order.", "r²SCAN's large moments on Mn made several metals' volumes over 5% too large in our tests."], "caution": "Some of these results are doubtful; see the notes after them.", "values": {"highest_mode_slope_cm-1_per_GPa": 3.6, "highest_mode_gruneisen_parameter": 2.64, "least_gruneisen_parameter_of_modes_from_50_cm-1": 2.3, "modes": [{"frequency_cm-1": 100, "symmetry": "Eg", "allowed_in": "Raman", "gruneisen_parameter": 3.1, "slope_cm-1_per_GPa": 2.4, "kinetic_energy_and_motion": "Au 100%"}, {"frequency_cm-1": 141, "symmetry": "A1g", "allowed_in": "Raman", "gruneisen_parameter": 2.3, "slope_cm-1_per_GPa": 2.5, "kinetic_energy_and_motion": "Au 100%"}, {"frequency_cm-1": 165, "symmetry": "A2u", "allowed_in": "infrared", "gruneisen_parameter": 2.6, "slope_cm-1_per_GPa": 3.3, "kinetic_energy_and_motion": "Mn 88%"}, {"frequency_cm-1": 177, "symmetry": "Eu", "allowed_in": "infrared", "gruneisen_parameter": 2.64, "slope_cm-1_per_GPa": 3.6, "kinetic_energy_and_motion": "Mn 88%"}], "bulk_modulus_GPa": 128, "percent_change_of_axes_for_1_percent_of_volume": {"a": 0.4, "c": 0.19}}, "structure": {"cell": {"a": 3.387, "c": 8.754}, "sites": [["Mn", "2a", 0, 0, 0], ["Au", "4e", 0, 0, 0.3396]], "relaxed_in": "r²SCAN", "starting_structure": "a calculated one from the Materials Project"}, "ground_state": {"method": "r²SCAN", "program": "dft", "energy_above_hull_meV_per_atom": 0, "magnetic_order": "ferromagnetic", "kind_of_order_is_decided_in_this_method": false}, "notes_on_the_results": {"notes": ["If it's really a metal, free electrons largely hide the infrared lines.", "A separate calculation of its harmonic spectrum, by frozen waves, found no imaginary mode at its own wavevectors.", "The remaining notes are on the crystal's structure and ground state.", "The magnetic order is undecided, since the lowest states are too close to rank with confidence."]}, "run_times": {"this_property": ["r²SCAN relaxation in a fixed cell, 5 runs (3 atoms, 4,000 k-points, spin-polarised): from 10 s (1 step) to 16 s (3 steps) on 16 vCPUs (AMD EPYC), summing to 66 s.", "r²SCAN finite-difference Γ-point phonons with their ground state, 3 runs (3 atoms, 4,000 k-points, spin-polarised): 1.9 to 2.0 min each on 16 vCPUs (AMD EPYC), summing to 5.9 min.", "Together these used 1.9 vCPU-hours."]}}